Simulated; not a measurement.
{"formula": "Cu2InF6", "space_group": "Pnnm", "property": "Bader charges", "method": {"name": "r²SCAN+U (U = 3 eV on Cu), with Bader's analysis of the density", "program": "our DFT code", "known_error": "In our tests on over 100 crystals, our DFT code's and VASP's mean charges of an element differed by 0.01 e in the median, and by about 0.3 e at most, in perchlorates, where our DFT code's match a calculation with all the electrons."}, "notes": ["A Bader charge is not an oxidation state: in a salt it's usually smaller, and in an alloy it also counts how the atoms share the space.", "Our own script averages the atoms' charges, and gives any maximum of the density on a bond between two like atoms of a non-metal or metalloid to those atoms.", "The remaining notes are on the crystal's structure and ground state.", "In our tests on five chlorides and bromides, the gap in r²SCAN with a U was up to 1.5 eV too narrow. We have tested no fluoride, whose gap may be several eV too narrow.", "r²SCAN+U can choose the wrong magnetic order, or give one to a crystal that really has none."], "caution": "The crystal's structure or ground state is in some doubt; see the notes after the results.", "structure": {"cell": {"a": 4.756, "b": 5.769, "c": 8.92}, "sites": [["Cu", "4e", 0, 0, 0.1824], ["In", "2c", 0, 0.5, 0], ["F", "4g", 0.1815, 0.1665, 0], ["F", "8h", 0.2496, 0.1454, 0.334]], "relaxed_in": "r²SCAN+U (U = 3 eV on Cu)", "starting_structure": "a calculated one from the Alexandria database"}, "values": {"mean_charges_e": {"Cu": 1.15, "In": 2.19, "F": -0.75}, "mean_basin_volumes_Å3": {"Cu": 11.1, "In": 11.4, "F": 14.7}}, "ground_state": {"method": "r²SCAN+U", "program": "our DFT code", "energy_above_hull_meV_per_atom": 95, "magnetic_order": "ferromagnetic"}, "notes_on_the_results": {"notes": ["The remaining notes are on the crystal's structure and ground state.", "The lowest calculated mixture of competing phases rests on the fitted energy of Cu, with which that metal's compounds are usually off by 0.1 eV for each of its atoms, and seldom by over 0.3. Alloys and other metal-rich compounds of Cu are left out in r²SCAN+U, and one of them might lower the mixture."]}, "run_times": {"this_property": ["Our DFT code, r²SCAN+U single point with Bader charges (18 atoms, 192 k-points, spin-polarised): 31 s on 16 vCPUs (AMD EPYC)."]}}